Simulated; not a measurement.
{"formula": "Pd6Au5Ge", "space_group": "Immm", "property": "relaxed structure and formation energy", "method": {"name": "r²SCAN", "program": "dft", "known_error": "On alloys and other crystals with few anions or none in our tests, it missed measured formation enthalpies by 0.05 eV per atom and volumes by 1.5% on average. Its competing phases and elements may have used any of our builds. Put on one zero, their energies agreed within 0.13 meV per atom in nine of ten, but about one magnetic run in fifty ended in another state."}, "notes": ["A learned potential took the relaxation's first steps, and DFT finished it. No distortion of lower symmetry was looked for, except any that an order of spins or orbitals brings, so the crystal may be unstable against one.", "The values with spin–orbit coupling rest on a further run, with no atom moved. All the others leave it out.", "The hull is built from a list of measured and predicted phases of these elements, in the same method. Most of those were relaxed by a learned potential and then loosely by DFT, which in a few left the potential's cell as it was.", "In our tests the cohesive energies of 22 transition metals missed by 0.4 eV per atom on average, and a compound carries its elements' errors in proportion.", "The states at the Fermi level are averaged over about 0.1 eV.", "A label such as Pd1 counts that element's sites, in the structure's order.", "The formation energy is relative to fcc Pd (ferromagnetic in r²SCAN, unlike the real metal; the moments lower that metal by about 10 meV per Pd atom), fcc Au and diamond Ge.", "Our list of phases has no other structure of this formula, so none was compared."], "structure": {"cell": {"a": 4.35, "b": 6.964, "c": 12.706}, "sites": [["Pd", "4g", 0, 0.2905, 0], ["Pd", "8l", 0, 0.2249, 0.3461], ["Au", "2b", 0, 0.5, 0.5], ["Au", "4i", 0, 0, 0.1563], ["Au", "4j", 0.5, 0, 0.3087], ["Ge", "2c", 0.5, 0.5, 0]], "relaxed_in": "r²SCAN", "before_relaxation": {"source": "a calculated one from the Alexandria database", "space_group": "Immm", "cell": {"a": 4.385, "b": 7.015, "c": 12.873}, "sites": [["Pd", "4g", 0, 0.2895, 0], ["Pd", "8l", 0, 0.2261, 0.3455], ["Au", "2b", 0, 0.5, 0.5], ["Au", "4i", 0, 0, 0.157], ["Au", "4j", 0.5, 0, 0.31], ["Ge", "2c", 0.5, 0.5, 0]]}}, "values": {"formation_energy_eV_per_atom": -0.219, "energy_above_hull_meV_per_atom": 0, "cohesive_energy_eV_per_atom": 4.02, "band_gap_eV": 0.0, "states_at_fermi_level_per_eV_per_atom": 0.25, "unenhanced_sommerfeld_coefficient_mJ_per_K2_per_mol_of_atoms": 0.6, "density_g_per_cm3": 14.63, "volume_Å3_per_atom": 16.04, "magnetic_order": "none", "formation_energy_with_spin_orbit_eV_per_atom": -0.22, "band_gap_with_spin_orbit_eV": 0.0, "states_at_fermi_level_with_spin_orbit_per_eV_per_atom": 0.27, "dimensions_of_bonding": 3, "is_polar": false, "nearest_neighbours_Å": {"Pd–Ge": 2.5, "Pd–Au": 2.72}, "neighbours": {"Pd1": "2 Ge at 2.62 Å, 6 Au (2 at 2.83, 2 at 2.84 and 2 at 2.97 Å) and 5 Pd (1 at 2.92 and 4 at 2.93 Å)", "Pd2": "1 Ge at 2.50 Å, 7 Au at 2.72 to 2.90 Å and 2 Pd at 2.93 Å", "Au1": "8 Pd (4 at 2.74 and 4 at 2.97 Å) and 4 Au at 2.95 Å [cuboctahedron]", "Au2": "8 Pd (2 at 2.83, 2 at 2.88 and 4 at 2.90 Å) and 4 Au (2 at 2.91 and 2 at 2.95 Å) [cuboctahedron]", "Au3": "8 Pd (4 at 2.72, 2 at 2.75 and 2 at 2.84 Å) and 2 Au at 2.91 Å", "Ge": "8 Pd (4 at 2.50 and 4 at 2.62 Å) [cube]"}, "shortest_distances_of_other_pairs_Å": {"Au–Ge": 3.26}, "lowest_mixture_of_other_formulas": [{"formula": "Pd4Au7", "space_group": "P-1", "share_of_atoms": 0.611, "formation_energy_eV_per_atom": -0.107, "structure_is_by_analogy": true}, {"formula": "Pd3Ge", "space_group": "Pnma", "share_of_atoms": 0.333, "formation_energy_eV_per_atom": -0.439, "structure_is_by_analogy": true}, {"formula": "PdAu", "space_group": "I4_1/amd", "share_of_atoms": 0.056, "formation_energy_eV_per_atom": -0.111, "structure_is_from": "our own calculations"}], "energy_above_that_mixture_meV_per_atom": -1}, "notes_on_the_results": {"notes": ["The relaxed crystal is itself among the listed phases, one from Alexandria.", "No lower state came from starting with parallel spins."]}, "run_times": {"relaxation_and_ground_state": ["The learned potential PET-MAD, first guess at the structure, which DFT may not use (12 atoms): 17 s on 4 vCPUs (Intel Xeon).", "r²SCAN single point, 5 runs (12 atoms): from 15 s (192 k-points, light settings) to 60 s (480 k-points) on 4 vCPUs (Intel Xeon), summing to 2.7 min.", "r²SCAN relaxation, 2 runs (12 atoms): 56 s (480 k-points, 5 steps) and 83 s (243 k-points, 6 steps) on 4 vCPUs (Intel Xeon).", "r²SCAN single point with band energies (12 atoms, 243 k-points, bands at 193 k-points): 42 s on 4 vCPUs (Intel Xeon 6975P-C).", "r²SCAN single point with density of states (12 atoms, 135 k-points, 1,080-point k-mesh for the density of states): 53 s on 4 vCPUs (Intel Xeon Platinum 8488C).", "r²SCAN+SOC single point with density of states (12 atoms, 135 k-points, 1,080-point k-mesh for the density of states): 33 s on 16 vCPUs (AMD EPYC).", "Together these used 36 vCPU-minutes."]}}